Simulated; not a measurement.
{"material": "Cd(0001) on Pt₂Si(101) (ThH₂ structure)", "family": "metal films on silicides and a germanide", "design": {"metal": "Cd(0001)", "substrate": "Pt2Si(101)"}, "interface": "Cd(0001) on Pt₂Si(101) (ThH₂ structure)", "metal_structure": "hcp", "model": "A clean film on a clean face, at 0 K. It is strained to a common cell with at least six of its atoms to a layer, and never to a smaller one or a multiple of that, even where the two lattices match, so it usually meets the face at many different sites. The work of adhesion is the work to part them, or twice the metal's surface energy if that is less. The contact angle follows from it by the Young–Dupré equation.", "method": "r²SCAN+rVV10 with PAW at 450 eV, in the DFT code. The learned potential PET-MAD searched for the face's reconstruction and the film's placing, and DFT relaxed the lowest that it found, with the ceramic's lower half held and the film's outer layers rigid. There is no dipole correction. Each material's crystal and surface energy, and an insulator's band edges, were calculated once beforehand, and aren't among this design's timed runs.", "check_against_measurements": {"summary": "No measurement of wetting was found for these crystals, so the values are unchecked. On insulating oxides and halides, the same method's changes were 0.73 J/m² off, against 0.84 for predicting none.", "properties": {}}, "work_of_adhesion_J_per_m2": 0.92, "work_to_part_J_per_m2": 1.89, "work_to_part_before_sides_relax_J_per_m2": 2.18, "work_to_part_by_PET_MAD_J_per_m2": 1.54, "given_back_as_sides_relax_J_per_m2": {"film": 0.14, "ceramic": 0.15}, "contact_angle_degrees": 0, "metal_surface_energy_J_per_m2": 0.46, "ceramic_surface_energy_mean_of_both_faces_J_per_m2": 1.71, "first_layer_above_highest_ceramic_atom_angstrom": 2.22, "first_layer_to_nearest_ceramic_atom": {"Cd–Pt": {"least_angstrom": 2.75, "mean_angstrom": 2.81, "film_atoms": 13, "film_atoms_near_the_least": 13, "near_means_within_angstrom": 0.35}, "Cd–Si": {"least_angstrom": 2.79, "mean_angstrom": 3.39, "film_atoms": 13, "film_atoms_near_the_least": 1, "near_means_within_angstrom": 0.35}}, "in_the_top_angstrom_of_a_cell_of_the_bare_face": "1 Pt and 1 Si", "area_angstrom2": 98.0, "film_principal_strains": [0.0159, -0.0275], "angle_as_laid_between_film_shortest_in_plane_bond_and_face_shortest_repeat_degrees": 5.4, "k_mesh": [3, 3, 1], "crystals": ["Pt₂Si is indexed in I4/mmm, with a = 3.935 Å, c = 5.933 Å, as DFT relaxed it. It started from the Crystallography Open Database's entry 1539010, which PET-MAD relaxed first."], "structure_relaxed_by_PET_MAD": {"cell_angstrom": [[-7.873, -6.887, 0.0], [2.424, -10.331, 0.0], [0.0, 0.0, 29.769]], "elements": ["Pt", "Pt", "Pt", "Pt", "Pt", "Pt", "Pt", "Si", "Si", "Si", "Si", "Si", "Si", "Si", "Pt", "Pt", "Pt", "Pt", "Pt", "Pt", "Pt", "Pt", "Pt", "Pt", "Pt", "Pt", "Pt", "Pt", "Si", "Si", "Si", "Si", "Si", "Si", "Si", "Pt", "Pt", "Pt", "Pt", "Pt", "Pt", "Pt", "Pt", "Pt", "Pt", "Pt", "Pt", "Pt", "Pt", "Si", "Si", "Si", "Si", "Si", "Si", "Si", "Pt", "Pt", "Pt", "Pt", "Pt", "Pt", "Pt", "Cd", "Cd", "Cd", "Cd", "Cd", "Cd", "Cd", "Cd", "Cd", "Cd", "Cd", "Cd", "Cd", "Cd", "Cd", "Cd", "Cd", "Cd", "Cd", "Cd", "Cd", "Cd", "Cd", "Cd", "Cd", "Cd", "Cd", "Cd", "Cd", "Cd", "Cd", "Cd", "Cd", "Cd", "Cd", "Cd", "Cd", "Cd", "Cd", "Cd", "Cd", "Cd", "Cd", "Cd", "Cd", "Cd", "Cd", "Cd", "Cd", "Cd", "Cd", "Cd"], "positions_angstrom": [[-4.211, -11.161, 5.5], [-2.308, -7.718, 5.5], [-6.375, -7.718, 5.5], [-0.405, -4.274, 5.5], [-4.472, -4.274, 5.5], [-0.144, -11.161, 5.5], [1.759, -7.718, 5.5], [-6.214, -12.301, 6.004], [-4.311, -8.858, 6.004], [-0.505, -1.97, 6.004], [-2.408, -5.414, 6.004], [-4.051, -15.745, 6.004], [-2.147, -12.301, 6.004], [-0.244, -8.858, 6.004], [-4.113, -13.462, 6.941], [-2.21, -10.019, 6.941], [-6.277, -10.019, 6.941], [-0.307, -6.575, 6.941], [-4.374, -6.575, 6.941], [-2.471, -3.131, 6.941], [1.857, -10.019, 6.941], [-6.147, -12.338, 8.523], [-4.243, -8.895, 8.523], [-0.437, -2.007, 8.523], [-2.34, -5.451, 8.523], [-3.983, -15.782, 8.523], [-2.08, -12.338, 8.523], [-0.176, -8.895, 8.523], [-4.067, -13.487, 9.353], [-2.164, -10.043, 9.353], [-6.231, -10.043, 9.353], [-0.26, -6.599, 9.353], [-4.328, -6.599, 9.353], [-2.424, -3.156, 9.353], [1.903, -10.043, 9.353], [-4.18, -11.182, 10.179], [-2.257, -7.72, 10.194], [-6.335, -7.738, 10.175], [-0.355, -4.308, 10.202], [-4.427, -4.303, 10.181], [-0.092, -11.176, 10.183], [1.781, -7.739, 10.198], [-4.098, -13.516, 11.778], [-2.172, -10.004, 11.766], [-6.25, -10.031, 11.816], [-0.262, -6.595, 11.866], [-4.332, -6.612, 11.805], [-2.389, -3.168, 11.776], [1.93, -10.021, 11.82], [-4.166, -11.17, 12.637], [-2.243, -7.734, 12.728], [-6.33, -7.729, 12.637], [-0.345, -4.314, 12.746], [-4.436, -4.337, 12.649], [-0.045, -11.184, 12.643], [-6.083, -14.619, 12.742], [-6.114, -12.308, 13.445], [-4.251, -8.889, 13.43], [-0.449, -1.998, 13.476], [-2.394, -5.428, 13.447], [-4.0, -15.753, 13.508], [-2.07, -12.336, 13.209], [-0.194, -8.932, 13.437], [-0.01, -3.124, 16.065], [-1.595, -5.573, 16.102], [-0.364, -8.221, 16.128], [0.94, -10.756, 15.611], [-3.314, -7.911, 15.889], [-2.074, -10.422, 15.207], [-0.344, -13.342, 15.166], [-5.037, -10.442, 15.64], [-3.81, -13.165, 15.185], [-2.115, -15.605, 15.659], [-6.584, -12.783, 16.144], [-5.199, -15.448, 16.107], [-6.274, -7.696, 15.409], [0.804, -12.536, 18.621], [-3.228, -4.547, 18.693], [-1.86, -7.263, 18.742], [-0.513, -9.99, 18.72], [-4.835, -6.952, 18.357], [-3.399, -9.705, 18.559], [-2.084, -12.328, 17.634], [-6.35, -9.368, 18.609], [-4.982, -12.04, 18.708], [-3.674, -14.625, 18.728], [-0.199, -4.827, 18.746], [1.179, -7.54, 18.75], [-5.351, -17.111, 18.607], [-0.057, -3.22, 21.484], [-1.687, -5.604, 21.484], [-0.336, -8.253, 21.484], [1.016, -10.902, 21.484], [-3.318, -7.988, 21.484], [-1.966, -10.637, 21.484], [-0.614, -13.286, 21.484], [-4.948, -10.372, 21.484], [-3.597, -13.021, 21.484], [-2.245, -15.67, 21.484], [-6.579, -12.756, 21.484], [-5.227, -15.405, 21.484], [-6.3, -7.724, 21.484], [0.923, -12.58, 24.269], [-3.132, -4.633, 24.269], [-1.78, -7.282, 24.269], [-0.429, -9.931, 24.269], [-4.762, -7.017, 24.269], [-3.411, -9.666, 24.269], [-2.059, -12.315, 24.269], [-6.393, -9.401, 24.269], [-5.041, -12.05, 24.269], [-3.69, -14.699, 24.269], [-0.15, -4.898, 24.269], [1.202, -7.547, 24.269], [-5.32, -17.083, 24.269]]}, "structure_relaxed_by_DFT": {"cell_angstrom": [[-7.873, -6.887, 0.0], [2.424, -10.331, 0.0], [0.0, 0.0, 29.769]], "elements": ["Pt", "Pt", "Pt", "Pt", "Pt", "Pt", "Pt", "Si", "Si", "Si", "Si", "Si", "Si", "Si", "Pt", "Pt", "Pt", "Pt", "Pt", "Pt", "Pt", "Pt", "Pt", "Pt", "Pt", "Pt", "Pt", "Pt", "Si", "Si", "Si", "Si", "Si", "Si", "Si", "Pt", "Pt", "Pt", "Pt", "Pt", "Pt", "Pt", "Pt", "Pt", "Pt", "Pt", "Pt", "Pt", "Pt", "Si", "Si", "Si", "Si", "Si", "Si", "Si", "Pt", "Pt", "Pt", "Pt", "Pt", "Pt", "Pt", "Cd", "Cd", "Cd", "Cd", "Cd", "Cd", "Cd", "Cd", "Cd", "Cd", "Cd", "Cd", "Cd", "Cd", "Cd", "Cd", "Cd", "Cd", "Cd", "Cd", "Cd", "Cd", "Cd", "Cd", "Cd", "Cd", "Cd", "Cd", "Cd", "Cd", "Cd", "Cd", "Cd", "Cd", "Cd", "Cd", "Cd", "Cd", "Cd", "Cd", "Cd", "Cd", "Cd", "Cd", "Cd", "Cd", "Cd", "Cd", "Cd", "Cd", "Cd", "Cd"], "positions_angstrom": [[-4.211, -11.161, 5.5], [-2.308, -7.718, 5.5], [-6.375, -7.718, 5.5], [-0.405, -4.274, 5.5], [-4.472, -4.274, 5.5], [-0.144, -11.161, 5.5], [1.759, -7.718, 5.5], [-6.214, -12.301, 6.004], [-4.311, -8.858, 6.004], [-0.505, -1.97, 6.004], [-2.408, -5.414, 6.004], [-4.051, -15.745, 6.004], [-2.147, -12.301, 6.004], [-0.244, -8.858, 6.004], [-4.113, -13.462, 6.941], [-2.21, -10.019, 6.941], [-6.277, -10.019, 6.941], [-0.307, -6.575, 6.941], [-4.374, -6.575, 6.941], [-2.471, -3.131, 6.941], [1.857, -10.019, 6.941], [-6.147, -12.338, 8.523], [-4.243, -8.895, 8.523], [-0.437, -2.007, 8.523], [-2.34, -5.451, 8.523], [-3.983, -15.782, 8.523], [-2.08, -12.338, 8.523], [-0.176, -8.895, 8.523], [-4.067, -13.487, 9.353], [-2.164, -10.043, 9.353], [-6.231, -10.043, 9.353], [-0.26, -6.599, 9.353], [-4.328, -6.599, 9.353], [-2.424, -3.156, 9.353], [1.903, -10.043, 9.353], [-4.172, -11.185, 10.171], [-2.252, -7.724, 10.189], [-6.327, -7.744, 10.155], [-0.346, -4.316, 10.193], [-4.42, -4.305, 10.17], [-0.084, -11.18, 10.171], [1.791, -7.742, 10.189], [-4.071, -13.527, 11.765], [-2.141, -10.014, 11.755], [-6.229, -10.045, 11.794], [-0.235, -6.612, 11.843], [-4.315, -6.621, 11.787], [-2.367, -3.178, 11.76], [1.953, -10.036, 11.797], [-4.131, -11.181, 12.627], [-2.212, -7.749, 12.729], [-6.303, -7.751, 12.61], [-0.315, -4.334, 12.744], [-4.407, -4.343, 12.637], [-0.017, -11.201, 12.629], [-6.048, -14.638, 12.735], [-6.078, -12.328, 13.411], [-4.229, -8.898, 13.399], [-0.412, -2.012, 13.443], [-2.363, -5.44, 13.405], [-3.958, -15.788, 13.469], [-2.038, -12.35, 13.199], [-0.153, -8.951, 13.418], [-0.01, -3.16, 16.015], [-1.622, -5.597, 16.057], [-0.363, -8.236, 16.084], [0.982, -10.78, 15.584], [-3.323, -7.979, 15.906], [-2.032, -10.464, 15.204], [-0.347, -13.358, 15.15], [-5.022, -10.446, 15.601], [-3.754, -13.15, 15.188], [-2.106, -15.66, 15.622], [-6.587, -12.782, 16.087], [-5.192, -15.425, 16.019], [-6.272, -7.713, 15.397], [0.814, -12.548, 18.618], [-3.22, -4.555, 18.69], [-1.847, -7.266, 18.666], [-0.504, -9.982, 18.701], [-4.824, -6.957, 18.347], [-3.408, -9.696, 18.66], [-2.097, -12.306, 17.782], [-6.364, -9.372, 18.554], [-4.994, -12.042, 18.696], [-3.683, -14.638, 18.683], [-0.188, -4.839, 18.676], [1.189, -7.551, 18.661], [-5.362, -17.112, 18.479], [-0.058, -3.221, 21.427], [-1.689, -5.605, 21.427], [-0.337, -8.254, 21.427], [1.014, -10.903, 21.427], [-3.319, -7.989, 21.427], [-1.968, -10.638, 21.427], [-0.616, -13.287, 21.427], [-4.95, -10.373, 21.427], [-3.598, -13.022, 21.427], [-2.247, -15.671, 21.427], [-6.58, -12.757, 21.427], [-5.229, -15.406, 21.427], [-6.301, -7.724, 21.427], [0.921, -12.581, 24.213], [-3.133, -4.634, 24.213], [-1.782, -7.283, 24.213], [-0.43, -9.932, 24.213], [-4.764, -7.018, 24.213], [-3.412, -9.667, 24.213], [-2.061, -12.316, 24.213], [-6.394, -9.402, 24.213], [-5.043, -12.051, 24.213], [-3.691, -14.7, 24.213], [-0.151, -4.899, 24.213], [1.2, -7.548, 24.213], [-5.322, -17.084, 24.213]]}, "work_of_adhesion_is_capped": "The calculated work to part is larger than the metal's own work of cohesion, so the work of adhesion is the latter. The work to part is the interface's, and a margin of under about 0.1 J/m² doesn't settle which would break first.", "notes_on_the_results": {"warnings": ["The ceramic's top, from which the height is taken, is at its highest Pt, and 0.26 Å above the bare face's. Of the atoms in its outer 1 Å, 6 of 7 Pt have risen by 0.19 to 0.26 Å. The rest have kept their heights within 0.1 Å."]}, "run_times": ["search of a film's placings with PET-MAD (115 atoms): 70 s on 16 vCPUs (Intel Xeon).", "r²SCAN+rVV10 relaxation of a slab, 5 runs (52 to 115 atoms): 45 to 472 s each on 16 vCPUs (Intel Xeon)."]}